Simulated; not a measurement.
{"material": "Al on O-terminated diamond(001)", "family": "contacts to diamond", "design": {"semiconductor": "diamond", "face": "(001)", "contact": "Al", "termination": "O"}, "name": "Al on O-terminated diamond(001)", "semiconductor": "diamond", "semiconductor_face": "(001)", "contact": "Al", "contact_structure": "fcc", "contact_space_group": "Fm-3m", "spin": "none, so any magnetic order is left out", "terminating_element": "O", "segregated_element": null, "method": "Periodic cells of alternating semiconductor and contact, each with two interfaces and its own orientation of the contact, which takes the strain. The learned potential PET-MAD chose each cell's endings and arrangement. Our DFT code then relaxed all but the semiconductor's middle in r²SCAN (PAW, 480 eV). A barrier joins r²SCAN's Fermi level to the bulk's HSE06 band edges through the electrostatic potential in that middle, with spin–orbit coupling in the valence edge. It and the interface energy are means of the cell's two interfaces. The interface energy is against the bulk semiconductor and the strained contact, whose strain energy is the learned potential's, at the chemical potentials given, which are in the middle of any range that is left free, and against the pure element for any added atoms. That with no reservoir has each cell at the potentials that favour it least, of those that the two crystals allow. A relaxation has settled once its forces are under 0.12 eV/Å and the next step promises under 0.03 eV, or once they are under 0.35 eV/Å and two steps have gained under 0.03 eV.", "check_against_measurements": {"summary": "This method failed its comparison with measurements on such contacts. Against published hole barriers of 38 contacts on bare or terminated diamond, it was 0.62 eV off (root mean square), and 0.31 eV too high on average. The difference between two contacts or terminations was 0.66 eV off, which ties with the 0.67 eV of predicting none. Compounds and interface energies are unchecked. That comparison came before terminated faces were made to keep their order, and a rerun of most of those cases was no better. The calculated gap is 5.30 eV, against a measured 5.47 (as quoted by Baumann and Nemanich, Journal of Applied Physics 83, 2072, 1998). So these values are this method's, and aren't known to be a real contact's.", "properties": {}}, "notes": ["with one cell, the barrier is that of the arrangement found, and another search could give a different one", "the interface energy includes the added atoms' binding, against their own gas or crystal, so it can be negative", "every interface is clean and at 0 K; the search lets the outer 3 to 4 Å of each crystal mix, which for a reactive metal can take up most or all of the contact, as that may be only 11 Å thick", "the search is short and can miss the lowest arrangement, and the barriers have no image lowering or band bending", "the k-mesh is shifted to leave out the zone's centre, so states at a band's very edge aren't sampled; a negative barrier means that the Fermi level lies in the band, and its size is rough", "VASP supplied the band edges' small steps from the k-mesh to the true extrema, and the spin–orbit shift", "each face has one terminating atom for each of its outer atoms, and the search favoured arrangements that keep that layer on it under the contact"], "electron_barrier_eV": 2.69, "hole_barrier_eV": 2.61, "hse06_band_gap_eV": 5.3, "interface_energy_J_per_m2": -5.18, "interface_energy_with_no_reservoir_J_per_m2": -5.18, "values_are": "means over the cells", "cells_without_a_result": 0, "barrier_standard_error_eV": 0.52, "barrier_standard_error_is": "from the 0.52 eV by which such a contact's cells usually scatter", "chemical_potentials_against_the_elements_eV": {"C": 0.0, "Al": 0.0}, "cells": [{"contact_face": "(111)", "contact_strains_percent": [3.0, 1.9], "area_angstrom2": 50.7, "formula": "C144Al40O16", "electron_barrier_eV": 2.69, "hole_barrier_eV": 2.61, "interface_energy_J_per_m2": -5.18, "rough_electron_barriers_at_the_semiconductors_upper_and_lower_faces_from_the_field_in_its_middle_eV": [2.87, 2.51], "k_mesh": [6, 4, 1], "largest_force_eV_per_angstrom": 0.118, "relaxation_settled": true, "thickest_mixed_layer_angstrom": 0.0, "contact_atoms": 40, "contact_atoms_over_3.6_angstrom_from_the_semiconductors": 31, "structure_from_the_learned_potential": {"lattice_angstrom": [[-5.035, 0.0, 0.0], [-2.518, -10.071, 0.0], [1.041, 0.065, 32.572]], "species": ["Al", "Al", "Al", "Al", "Al", "Al", "Al", "Al", "Al", "Al", "Al", "Al", "O", "O", "O", "O", "O", "O", "O", "O", "C", "C", "C", "C", "C", "C", "C", "C", "C", "C", "C", "C", "C", "C", "C", "C", "C", "C", "C", "C", "C", "C", "C", "C", "C", "C", "C", "C", "C", "C", "C", "C", "C", "C", "C", "C", "C", "C", "C", "C", "C", "C", "C", "C", "C", "C", "C", "C", "C", "C", "C", "C", "C", "C", "C", "C", "C", "C", "C", "C", "C", "C", "C", "C", "C", "C", "C", "C", "C", "C", "C", "C", "C", "C", "C", "C", "C", "C", "C", "C", "C", "C", "C", "C", "C", "C", "C", "C", "C", "C", "C", "C", "C", "C", "C", "C", "C", "C", "C", "C", "C", "C", "C", "C", "C", "C", "C", "C", "C", "C", "C", "C", "C", "C", "C", "C", "C", "C", "C", "C", "C", "C", "C", "C", "C", "C", "C", "C", "C", "C", "C", "C", "C", "C", "C", "C", "C", "C", "C", "C", "C", "C", "C", "C", "O", "O", "O", "O", "O", "O", "O", "O", "Al", "Al", "Al", "Al", "Al", "Al", "Al", "Al", "Al", "Al", "Al", "Al", "Al", "Al", "Al", "Al", "Al", "Al", "Al", "Al", "Al", "Al", "Al", "Al", "Al", "Al", "Al", "Al"], "cartesian_positions_angstrom": [[-6.483, -5.959, -11.752], [-3.986, -1.872, -11.764], [-6.534, -9.204, -11.707], [-1.445, -3.209, -11.702], [-3.967, -4.657, -11.654], [-1.488, -0.398, -11.643], [-3.947, -7.558, -11.525], [-6.282, -7.552, -9.794], [-3.755, -1.287, -9.239], [-3.769, -5.967, -9.182], [-3.768, -9.093, -9.167], [-1.247, -3.631, -9.129], [-2.553, -7.536, -8.428], [-4.986, -7.536, -8.423], [-2.537, -2.486, -8.407], [-4.993, -2.489, -8.414], [-2.454, -4.977, -8.397], [-4.972, -0.017, -8.398], [-2.558, -0.02, -8.389], [-5.089, -4.978, -8.394], [-2.936, -2.534, -7.061], [-5.478, -7.548, -7.064], [-2.076, -7.547, -7.062], [-4.611, -2.533, -7.062], [-2.09, -5.022, -7.046], [-5.459, -5.02, -7.044], [-2.956, -0.002, -7.044], [-4.598, 0.004, -7.044], [-5.114, -6.292, -6.252], [-2.442, -6.292, -6.251], [-5.114, -8.807, -6.253], [-2.443, -8.804, -6.249], [-2.594, -1.263, -6.238], [-2.513, -3.775, -6.237], [-4.958, -1.261, -6.241], [-5.038, -3.773, -6.234], [-3.778, -6.306, -5.415], [-3.781, -8.816, -5.421], [-1.258, -1.255, -5.414], [-3.774, -3.839, -5.336], [-1.26, -3.696, -5.328], [-6.295, -6.285, -5.268], [-3.777, -1.267, -5.269], [-6.294, -8.807, -5.267], [-3.776, -10.071, -4.495], [-3.775, -7.561, -4.497], [-3.777, -5.055, -4.464], [-1.257, -2.488, -4.453], [-1.259, -5.009, -4.434], [-3.777, -2.534, -4.432], [-3.777, -0.002, -4.409], [-6.296, -7.548, -4.41], [-5.036, -10.071, -3.561], [-5.036, -7.553, -3.561], [-5.036, -5.036, -3.561], [-2.518, -10.071, -3.561], [-2.518, -7.553, -3.561], [-2.518, -5.036, -3.561], [-2.518, -2.518, -3.561], [-5.036, -2.518, -3.561], [-5.036, -8.812, -2.67], [-5.036, -6.294, -2.67], [-5.036, -3.777, -2.67], [-2.518, -8.812, -2.67], [-2.518, -6.294, -2.67], [-2.518, -3.777, -2.67], [-2.518, -1.259, -2.67], [-5.036, -1.259, -2.67], [-1.259, -1.259, -1.78], [-3.777, -8.812, -1.78], [-3.777, -6.294, -1.78], [-3.777, -1.259, -1.78], [-6.294, -8.812, -1.78], [-6.294, -6.294, -1.78], [-1.259, -3.777, -1.78], [-3.777, -3.777, -1.78], [-3.777, -10.071, -0.89], [-3.777, -7.553, -0.89], [-3.777, -5.036, -0.89], [-3.777, 0.0, -0.89], [-6.294, -7.553, -0.89], [-6.294, -5.036, -0.89], [-1.259, -2.518, -0.89], [-3.777, -2.518, -0.89], [-5.036, -2.518, 0.0], [-2.518, -10.071, 0.0], [-2.518, -7.553, 0.0], [-2.518, -2.518, 0.0], [-5.036, -10.071, 0.0], [-5.036, -7.553, 0.0], [-5.036, -5.036, 0.0], [-2.518, -5.036, 0.0], [-5.036, -1.259, 0.89], [-2.518, -8.812, 0.89], [-2.518, -6.294, 0.89], [-2.518, -1.259, 0.89], [-5.036, -8.812, 0.89], [-5.036, -6.294, 0.89], [-5.036, -3.777, 0.89], [-2.518, -3.777, 0.89], [-3.777, -3.777, 1.78], [-3.777, -1.259, 1.78], [-6.294, -8.812, 1.78], [-1.259, -3.777, 1.78], [-1.259, -1.259, 1.78], [-3.777, -8.812, 1.78], [-3.777, -6.294, 1.78], [-6.294, -6.294, 1.78], [-3.777, -2.518, 2.67], [-6.294, -10.071, 2.67], [-6.294, -7.553, 2.67], [-1.259, -2.518, 2.67], [-3.777, -10.071, 2.67], [-3.777, -7.553, 2.67], [-3.777, -5.036, 2.67], [-1.259, -5.036, 2.67], [-2.518, -5.036, 3.561], [-2.518, -2.518, 3.561], [-5.036, -10.071, 3.561], [-5.036, -5.036, 3.561], [-5.036, -2.518, 3.561], [-2.518, -10.071, 3.561], [-2.518, -7.553, 3.561], [-5.036, -7.553, 3.561], [-5.045, -1.26, 4.446], [-2.51, -1.261, 4.445], [-5.033, -3.778, 4.449], [-2.528, -8.81, 4.452], [-5.028, -8.81, 4.454], [-2.516, -6.295, 4.45], [-2.513, -3.777, 4.448], [-5.031, -6.293, 4.451], [-3.776, -1.268, 5.289], [-6.298, -8.804, 5.3], [-3.772, -3.8, 5.323], [-6.293, -6.269, 5.326], [-3.773, -6.316, 5.355], [-1.256, -3.752, 5.352], [-3.777, -8.813, 5.391], [-1.259, -1.256, 5.381], [-3.776, -0.007, 6.14], [-3.773, -2.529, 6.152], [-6.3, -7.529, 6.164], [-1.254, -4.97, 6.232], [-3.77, -5.107, 6.234], [-3.773, -10.074, 6.303], [-1.262, -2.509, 6.3], [-3.775, -7.556, 6.315], [-2.596, -0.006, 7.113], [-4.951, -0.004, 7.122], [-5.034, -5.038, 7.134], [-2.598, -2.521, 7.13], [-4.953, -2.515, 7.126], [-2.436, -7.539, 7.153], [-2.508, -5.044, 7.149], [-5.121, -7.543, 7.134], [-7.108, -8.817, 7.922], [-5.476, -8.817, 7.915], [-2.949, -1.266, 7.934], [-4.625, -3.779, 7.932], [-2.938, -3.785, 7.944], [-4.597, -1.262, 7.948], [-5.453, -6.278, 7.991], [-2.095, -6.277, 8.023], [-2.463, -8.87, 9.265], [-5.066, -8.856, 9.252], [-2.511, -1.256, 9.268], [-5.057, -3.782, 9.268], [-4.937, -6.313, 9.288], [-2.549, -3.77, 9.298], [-4.986, -1.263, 9.304], [-2.579, -6.307, 9.352], [-3.753, -7.718, 9.835], [-1.253, -2.495, 9.891], [-3.814, -4.952, 10.031], [-3.734, -0.029, 10.105], [-4.937, -7.326, 12.25], [-2.416, -8.601, 12.262], [-2.755, -0.387, 12.569], [-1.014, -2.573, 12.556], [-4.174, -4.802, 12.701], [-3.492, -2.558, 13.972], [-1.634, -4.77, 14.025], [-0.342, -0.408, 14.108], [-3.185, -6.999, 14.27], [-5.665, -8.637, 14.413], [-7.24, -8.92, 16.472], [-4.615, -7.402, 16.548], [-2.008, -6.016, 16.462], [-4.601, -1.795, 16.337], [-2.117, -0.319, 16.316], [-4.54, -4.627, 16.079], [-2.031, -3.172, 16.269], [-3.81, -0.357, 18.599], [-3.795, -8.954, 18.707], [-6.308, -7.521, 18.766], [-3.75, -3.229, 18.536], [-1.265, -1.74, 18.597], [-3.704, -6.03, 18.704], [-1.198, -4.561, 18.592]]}, "structure_relaxed_in_r2scan": {"lattice_angstrom": [[-5.035, 0.0, 0.0], [-2.518, -10.071, 0.0], [1.241, 0.019, 32.821]], "species": ["Al", "Al", "Al", "Al", "Al", "Al", "Al", "Al", "Al", "Al", "Al", "Al", "O", "O", "O", "O", "O", "O", "O", "O", "C", "C", "C", "C", "C", "C", "C", "C", "C", "C", "C", "C", "C", "C", "C", "C", "C", "C", "C", "C", "C", "C", "C", "C", "C", "C", "C", "C", "C", "C", "C", "C", "C", "C", "C", "C", "C", "C", "C", "C", "C", "C", "C", "C", "C", "C", "C", "C", "C", "C", "C", "C", "C", "C", "C", "C", "C", "C", "C", "C", "C", "C", "C", "C", "C", "C", "C", "C", "C", "C", "C", "C", "C", "C", "C", "C", "C", "C", "C", "C", "C", "C", "C", "C", "C", "C", "C", "C", "C", "C", "C", "C", "C", "C", "C", "C", "C", "C", "C", "C", "C", "C", "C", "C", "C", "C", "C", "C", "C", "C", "C", "C", "C", "C", "C", "C", "C", "C", "C", "C", "C", "C", "C", "C", "C", "C", "C", "C", "C", "C", "C", "C", "C", "C", "C", "C", "C", "C", "C", "C", "C", "C", "C", "C", "O", "O", "O", "O", "O", "O", "O", "O", "Al", "Al", "Al", "Al", "Al", "Al", "Al", "Al", "Al", "Al", "Al", "Al", "Al", "Al", "Al", "Al", "Al", "Al", "Al", "Al", "Al", "Al", "Al", "Al", "Al", "Al", "Al", "Al"], "cartesian_positions_angstrom": [[-6.57, -6.063, -11.798], [-4.07, -1.949, -11.796], [-6.65, -9.232, -11.712], [-1.51, -3.306, -11.736], [-4.036, -4.741, -11.756], [-1.573, -0.517, -11.709], [-4.061, -7.628, -11.578], [-6.242, -7.614, -9.785], [-3.749, -1.308, -9.309], [-3.765, -6.011, -9.261], [-3.745, -9.217, -9.35], [-1.248, -3.651, -9.194], [-2.528, -7.542, -8.418], [-4.995, -7.534, -8.384], [-2.538, -2.496, -8.395], [-4.995, -2.502, -8.402], [-2.471, -4.99, -8.396], [-4.971, -0.043, -8.401], [-2.564, -0.024, -8.397], [-5.086, -4.996, -8.398], [-2.933, -2.537, -7.066], [-5.475, -7.547, -7.06], [-2.078, -7.552, -7.071], [-4.614, -2.537, -7.07], [-2.101, -5.027, -7.059], [-5.454, -5.028, -7.059], [-2.948, 0.001, -7.059], [-4.598, -0.005, -7.062], [-5.115, -6.293, -6.246], [-2.44, -6.295, -6.253], [-5.115, -8.81, -6.249], [-2.44, -8.814, -6.255], [-2.594, -1.263, -6.241], [-2.516, -3.779, -6.237], [-4.957, -1.265, -6.241], [-5.034, -3.778, -6.24], [-3.777, -6.303, -5.421], [-3.777, -8.809, -5.429], [-1.259, -1.255, -5.419], [-3.776, -3.844, -5.337], [-1.257, -3.707, -5.336], [-6.296, -6.286, -5.27], [-3.776, -1.27, -5.268], [-6.296, -8.811, -5.267], [-3.776, -10.068, -4.502], [-3.776, -7.556, -4.5], [-3.776, -5.062, -4.463], [-1.258, -2.492, -4.46], [-1.259, -5.012, -4.435], [-3.776, -2.54, -4.434], [-3.777, -0.005, -4.41], [-6.295, -7.549, -4.41], [-5.036, -10.071, -3.561], [-5.036, -7.553, -3.561], [-5.036, -5.036, -3.561], [-2.518, -10.071, -3.561], [-2.518, -7.553, -3.561], [-2.518, -5.036, -3.561], [-2.518, -2.518, -3.561], [-5.036, -2.518, -3.561], [-5.036, -8.812, -2.67], [-5.036, -6.294, -2.67], [-5.036, -3.777, -2.67], [-2.518, -8.812, -2.67], [-2.518, -6.294, -2.67], [-2.518, -3.777, -2.67], [-2.518, -1.259, -2.67], [-5.036, -1.259, -2.67], [-1.259, -1.259, -1.78], [-3.777, -8.812, -1.78], [-3.777, -6.294, -1.78], [-3.777, -1.259, -1.78], [-6.294, -8.812, -1.78], [-6.294, -6.294, -1.78], [-1.259, -3.777, -1.78], [-3.777, -3.777, -1.78], [-3.777, -10.071, -0.89], [-3.777, -7.553, -0.89], [-3.777, -5.036, -0.89], [-3.777, 0.0, -0.89], [-6.294, -7.553, -0.89], [-6.294, -5.036, -0.89], [-1.259, -2.518, -0.89], [-3.777, -2.518, -0.89], [-5.036, -2.518, 0.0], [-2.518, -10.071, 0.0], [-2.518, -7.553, 0.0], [-2.518, -2.518, 0.0], [-5.036, -10.071, 0.0], [-5.036, -7.553, 0.0], [-5.036, -5.036, 0.0], [-2.518, -5.036, 0.0], [-5.036, -1.259, 0.89], [-2.518, -8.812, 0.89], [-2.518, -6.294, 0.89], [-2.518, -1.259, 0.89], [-5.036, -8.812, 0.89], [-5.036, -6.294, 0.89], [-5.036, -3.777, 0.89], [-2.518, -3.777, 0.89], [-3.777, -3.777, 1.78], [-3.777, -1.259, 1.78], [-6.294, -8.812, 1.78], [-1.259, -3.777, 1.78], [-1.259, -1.259, 1.78], [-3.777, -8.812, 1.78], [-3.777, -6.294, 1.78], [-6.294, -6.294, 1.78], [-3.777, -2.518, 2.67], [-6.294, -10.071, 2.67], [-6.294, -7.553, 2.67], [-1.259, -2.518, 2.67], [-3.777, -10.071, 2.67], [-3.777, -7.553, 2.67], [-3.777, -5.036, 2.67], [-1.259, -5.036, 2.67], [-2.518, -5.036, 3.561], [-2.518, -2.518, 3.561], [-5.036, -10.071, 3.561], [-5.036, -5.036, 3.561], [-5.036, -2.518, 3.561], [-2.518, -10.071, 3.561], [-2.518, -7.553, 3.561], [-5.036, -7.553, 3.561], [-5.043, -1.26, 4.449], [-2.508, -1.26, 4.448], [-5.038, -3.778, 4.452], [-2.527, -8.81, 4.452], [-5.027, -8.81, 4.453], [-2.52, -6.295, 4.45], [-2.515, -3.777, 4.451], [-5.036, -6.294, 4.451], [-3.775, -1.264, 5.291], [-6.296, -8.804, 5.298], [-3.776, -3.8, 5.326], [-6.298, -6.272, 5.329], [-3.777, -6.319, 5.353], [-1.26, -3.756, 5.358], [-3.775, -8.81, 5.394], [-1.258, -1.256, 5.387], [-3.775, -0.005, 6.142], [-3.775, -2.524, 6.154], [-6.296, -7.536, 6.167], [-1.263, -4.974, 6.238], [-3.777, -5.108, 6.234], [-3.773, -10.072, 6.309], [-1.257, -2.511, 6.306], [-3.777, -7.551, 6.316], [-2.592, -0.003, 7.115], [-4.952, -0.004, 7.123], [-5.04, -5.038, 7.133], [-2.595, -2.517, 7.13], [-4.955, -2.514, 7.131], [-2.437, -7.542, 7.15], [-2.519, -5.038, 7.152], [-5.118, -7.541, 7.14], [-7.106, -8.816, 7.93], [-5.469, -8.814, 7.929], [-2.939, -1.263, 7.943], [-4.632, -3.777, 7.936], [-2.94, -3.774, 7.956], [-4.588, -1.262, 7.962], [-5.447, -6.277, 7.993], [-2.104, -6.278, 8.017], [-2.458, -8.866, 9.259], [-5.069, -8.854, 9.258], [-2.51, -1.251, 9.266], [-5.06, -3.774, 9.256], [-4.926, -6.311, 9.276], [-2.567, -3.761, 9.3], [-4.966, -1.258, 9.306], [-2.584, -6.312, 9.333], [-3.75, -7.726, 9.891], [-1.249, -2.487, 9.955], [-3.825, -4.933, 10.091], [-3.726, -0.02, 10.185], [-5.072, -7.373, 12.216], [-2.605, -8.606, 12.329], [-2.704, -0.238, 12.669], [-1.002, -2.564, 12.549], [-4.282, -4.799, 12.699], [-3.475, -2.556, 13.967], [-1.741, -4.771, 13.994], [-0.235, -0.473, 14.165], [-3.455, -6.892, 14.277], [-5.936, -8.412, 14.469], [-7.234, -9.12, 16.613], [-4.592, -7.568, 16.645], [-2.019, -6.153, 16.461], [-4.566, -1.897, 16.421], [-2.119, -0.389, 16.352], [-4.541, -4.721, 16.126], [-2.037, -3.282, 16.33], [-3.697, -0.46, 18.771], [-3.717, -9.07, 18.898], [-6.241, -7.642, 18.891], [-3.692, -3.333, 18.653], [-1.18, -1.849, 18.726], [-3.639, -6.167, 18.802], [-1.146, -4.706, 18.689]]}}], "run_times": ["structure search with the learned potential PET-MAD, 2 runs (120 to 200 atoms): 984 to 1,572 s each on 16 vCPUs (AMD EPYC).", "r²SCAN relaxation in our DFT code (200 atoms): 453 s on 16 vCPUs (AMD EPYC).", "r²SCAN single point in our DFT code (200 atoms): 303 s on 16 vCPUs (AMD EPYC)."]}